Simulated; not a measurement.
{"formula": "Ba3Sr12La", "space_group": "P4/mmm", "property": "orbital make-up of the electronic states", "method": {"name": "r²SCAN, with Löwdin's projections of the states", "program": "our DFT code", "known_error": "In our tests on 61 crystals, our DFT code and VASP agreed within 0.05 eV on a centre and 1 point on a share nine times in ten, but another choice of orbitals often changes a share by 10 to 60% of itself, and typically moves a centre by 0.1 eV, or by 0.3 for an early metal's d and 0.7 for a metal's p."}, "notes": ["Our DFT code projects the states on free atoms' orbitals, made orthogonal by Löwdin's method, and our own script averages over energy, so counts and shares are approximate.", "A shell's centre is the mean energy of the middle 80% of its filled states, over all its element's atoms, and its marks are the means around their 10% and 90% points. Its count includes its share of the bonds, so a formally empty shell has one too.", "Energies are from the Fermi level, and states are counted down to −12 eV, or −17 for Ba 5p and La 5d. A shell may have gaps between its marks, so its centre is a mean and needn't be a level. Weight in a distant band can pull a mark far out, and the centre too.", "Densities of states are of both spins, and are converged to about 5%, except beside narrow peaks and in dips. Those at the Fermi level are averaged over about 0.1 eV, so beside a steep edge they take in its tail.", "The rest of the states lies in shells that aren't named, such as most elements' outer s, or in no orbital, as between the atoms. Most metals' empty p shells aren't projected on, so their neighbours' counts and shares take in part of that weight.", "The empty d shells of Ba and Sr are projected on for the shares, and not for the counts.", "The d shells of Ba, Sr and La are wide enough to take in part of the neighbours' states, so their weight in the filled states and at the Fermi level can be too high.", "The f shell of La is empty in the free atom, so its count is mixed in from other states, and its weight in the filled states and at the Fermi level depends much on the projection.", "These states are calculated without spin–orbit coupling, which would split Ba 5p.", "The remaining notes are on the crystal's structure and ground state.", "r²SCAN can give a metal moments that are too large, or that the real one lacks, and can choose the wrong order."], "values": {"filled_shells": {"Ba 5p": {"electrons_per_atom": 6.0, "centre_eV": -14.65, "lower_mark_eV": -14.7, "upper_mark_eV": -14.6}, "La 5d": {"electrons_per_atom": 2.8, "centre_eV": -0.63, "lower_mark_eV": -1.3, "upper_mark_eV": -0.1}, "La 4f": {"electrons_per_atom": 0.032, "centre_eV": null}}, "states_at_the_fermi_level_per_eV_per_atom": 1.09, "mean_states_per_eV_per_atom_in_ranges_from_the_fermi_level": {"−1.5 to 0 eV": 0.97, "−0.3 to 0 eV": 1.11, "0 to 0.3 eV": 1.18, "0 to 1.5 eV": 2.09}, "shares_at_the_fermi_level_percent": {"Sr 4d": 54, "Ba 5d": 18, "La 5d": 12, "the rest": 16}, "states_at_the_fermi_level_per_eV_per_atom_of_its_element": {"Ba 5d": 1.03, "Sr 4d": 0.78, "La 5d": 2.06, "La 4f": 0.069}}, "structure": {"cell": {"a": 6.661, "c": 20.546}, "sites": [["Ba", "1a", 0, 0, 0], ["Ba", "2g", 0, 0, 0.2636], ["Sr", "1c", 0.5, 0.5, 0], ["Sr", "1d", 0.5, 0.5, 0.5], ["Sr", "2h", 0.5, 0.5, 0.2593], ["Sr", "4i", 0, 0.5, 0.1296], ["Sr", "4i", 0, 0.5, 0.3874], ["La", "1b", 0, 0, 0.5]], "relaxed_in": "r²SCAN", "starting_structure": "a calculated one from the Alexandria database"}, "ground_state": {"method": "r²SCAN", "program": "our DFT code", "energy_above_hull_meV_per_atom": 34, "magnetic_order": "antiferromagnetic"}, "notes_on_the_results": {"notes": ["La 4f's centre comes out at −0.34 eV, with marks at −1.0 and 0.0, but it holds too few electrons for those to be given as values.", "Within 1.5 eV of the Fermi level the density of states, per eV and atom and averaged over about 0.1 eV, is highest (3.68) at +1.45 eV. Within 1.5 eV of the Fermi level it is lowest (0.64) at the lower end of that range."]}, "run_times": {"this_property": ["Our DFT code, r²SCAN single point with density of states, 4 runs (32 atoms, 7×7×7 k-mesh for the density of states, spin-polarised): from 19 min (4×4×4 k-mesh) to 54 min (6×6×6 k-mesh) on 32 vCPUs (Intel Xeon), summing to 2.1 h.", "Of these, the runs added for the analysis of the shells (methods run: r²SCAN) used 28 vCPU-hours.", "Of these, the runs added for the analysis of the Fermi level (methods run: r²SCAN) used 39 vCPU-hours.", "A calculation may also rest on runs that weren't added for it."]}}